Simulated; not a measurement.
{"material": "amorphous C₄₈Si₂₄H₁₇N₁₁ at 2.018 g/cm³", "nominal_atomic_percent": {"C": 48.0, "H": 17.0, "N": 11.0, "Si": 24.0}, "how_its_cells_were_made": "Learned potentials (NEPs) cooled 6 melts of about 114 atoms (starting temperature 3800 to 4000 K) at 8.4 to 35 K/ps, at the stated density. Of several coolings of each, the amorphous one of lowest energy was annealed by the learned potential PET-MAD. The amorphous ones were 5 from NEP89. VASP, in r²SCAN+rVV10 without spin, then relaxed each glass's atoms at 0 K. Springs hindered gas molecules from forming while it was hot. The density is an input. So fast a quench leaves far more dangling bonds than a real film has, and the composition may really crystallise or unmix.", "remarks": ["Some of these results are doubtful; see the notes after them."], "cell": "Number 3 of 5. One cell's values scatter about the glass's.", "atoms_in_the_cell": {"C": 54, "H": 19, "N": 13, "Si": 27}, "structure": {"method": "A learned potential's quench, last relaxed in r²SCAN+rVV10 by our DFT code.", "cubic_cell_side_angstrom": 10.979, "positions_angstrom": {"C": [[7.93, 7.28, 10.63], [6.02, 3.78, 9.77], [3.68, 3.25, 1.06], [8.55, 2.36, 0.11], [2.21, 10.56, 1.12], [4.15, 6.02, 0.02], [10.32, 7.03, 10.86], [10.16, 7.05, 7.83], [6.0, 8.8, 1.58], [4.97, 8.13, 0.73], [3.58, 8.24, 0.42], [7.91, 2.06, 4.75], [0.66, 3.16, 2.96], [0.55, 2.54, 0.1], [4.59, 3.85, 2.18], [10.07, 4.41, 1.53], [7.71, 7.06, 3.45], [1.89, 9.97, 5.02], [4.09, 4.68, 3.17], [6.96, 3.2, 6.92], [6.12, 5.75, 5.6], [7.07, 4.11, 2.91], [3.18, 6.44, 4.64], [8.57, 10.61, 4.45], [8.15, 8.21, 4.05], [2.85, 10.59, 7.03], [2.53, 8.8, 5.41], [0.38, 10.18, 9.11], [7.48, 0.72, 4.2], [9.01, 6.53, 10.31], [2.1, 0.04, 5.94], [8.38, 9.82, 5.71], [5.33, 6.69, 0.59], [10.89, 9.42, 8.11], [10.54, 8.11, 8.61], [8.22, 8.5, 5.47], [2.56, 7.73, 4.53], [8.56, 9.51, 3.38], [2.64, 9.29, 0.64], [10.77, 8.09, 10.03], [7.4, 2.6, 5.86], [3.16, 9.1, 6.76], [9.58, 6.01, 7.31], [2.77, 5.22, 3.57], [3.15, 6.96, 10.87], [10.76, 5.54, 1.91], [2.64, 0.79, 1.62], [6.09, 3.63, 2.05], [1.38, 9.7, 0.35], [0.23, 9.48, 10.43], [10.92, 6.7, 1.09], [10.18, 3.1, 2.43], [1.57, 1.36, 5.5], [6.69, 5.07, 8.99]], "H": [[9.53, 0.15, 4.46], [0.65, 1.15, 4.95], [2.01, 7.91, 3.61], [2.29, 1.73, 4.76], [4.24, 8.91, 6.74], [0.77, 0.2, 9.02], [0.77, 7.36, 1.37], [7.33, 0.82, 3.12], [8.31, 10.28, 6.68], [2.75, 8.45, 7.55], [5.74, 9.74, 2.06], [1.36, 10.09, 4.08], [10.86, 9.7, 7.06], [8.0, 7.75, 6.23], [9.56, 9.36, 2.94], [0.82, 2.55, 3.83], [7.91, 9.79, 2.56], [2.18, 6.8, 10.42], [6.52, 0.39, 4.62]], "N": [[3.0, 1.19, 9.91], [5.66, 1.25, 0.16], [6.86, 9.62, 10.08], [2.93, 3.83, 9.29], [10.52, 3.32, 6.59], [0.91, 2.19, 8.28], [4.55, 1.99, 7.82], [0.59, 5.3, 5.04], [8.94, 4.69, 4.7], [7.14, 1.06, 8.84], [4.8, 10.38, 9.05], [2.52, 3.86, 6.57], [9.84, 4.1, 9.22]], "Si": [[3.69, 0.56, 8.43], [8.74, 1.27, 9.53], [2.25, 5.09, 5.44], [6.18, 7.13, 2.44], [6.18, 2.42, 8.36], [4.12, 4.22, 10.49], [6.33, 6.62, 9.96], [1.83, 2.53, 1.54], [9.58, 10.47, 0.07], [6.7, 2.77, 0.39], [8.68, 3.36, 3.6], [9.94, 3.65, 10.87], [1.82, 2.45, 9.69], [10.02, 1.62, 1.1], [0.92, 4.97, 3.31], [10.21, 2.73, 8.21], [7.43, 5.46, 4.36], [1.18, 2.72, 6.68], [5.44, 8.83, 9.48], [3.81, 3.63, 7.76], [10.14, 4.84, 5.89], [5.91, 4.8, 7.11], [6.15, 0.16, 9.88], [4.95, 5.97, 4.25], [3.94, 1.46, 0.48], [8.67, 5.33, 8.89], [7.67, 8.95, 0.44]]}}, "density": {"method": "It's an input.", "g_per_cm3": 2.02}, "pressure": {"method": "The static pressure at that density, in r²SCAN+rVV10 by our DFT code.", "known_error": "It was within 1.5 GPa of VASP's in 19 films. It depends on the quench, and isn't a prediction of a deposited film's stress.", "gpa": -2.4}, "thermal_conductivity": {"method": "Calculated by the harmonic theory of Allen and Feldman, in r²SCAN+rVV10 without spin, by our plane-wave PAW DFT code. That relaxed the cell's atoms again at its volume, to 0.003 eV/Å, and found its force constants by perturbation theory, at 500 eV and the k-point (¼, ¼, ¼). They were interpolated to 4×4×4 wavevectors. The long-ranged forces of the Born charges are left out in this cell, where the filled and empty levels at that k-point, which may be a defect's, lie within 0.5 eV, and the levels there are smeared by 0.05 eV. A mode's diffusivity sums its couplings to the others by the heat flux, and we gave that sum's delta function a Gaussian's standard deviation of 2 meV, which is four spacings of the lower half of the modes. The modes have Bose–Einstein statistics, and the structure is frozen at every temperature. Anharmonicity, the long free paths of sound waves, any electrons' heat and a film's interfaces are left out.", "known_error": "It failed its check, and can read far too low. For 17 films of silicon nitride, silicon and carbon at room temperature, it gave a median 0.7 of the measured value, and 0.4 to 1.0 for eight in ten. It told them apart no better than one constant does. Hydrogenated silicon came out at a third of the measured value, and a bulk diamond-like carbon at under a tenth. Three carbon films read 0.8 to 1.5 at room temperature, and 0.4 to 0.9 at 100 K.", "at_300_k_w_per_m_k": 0.803, "along_x_y_and_z_at_300_k_w_per_m_k": [0.816, 0.934, 0.661], "by_temperature_w_per_m_k": {"100 K": 0.346, "150 K": 0.524, "200 K": 0.652, "250 K": 0.741, "300 K": 0.803, "400 K": 0.882, "500 K": 0.927, "600 K": 0.954}}, "notes_on_the_results": {"remarks": ["1 of the 6 melts ended with crystallites or stacked layers, and is left out."]}, "run_times": ["r²SCAN+rVV10 relaxation, perturbation theory and Allen–Feldman sums in our DFT code (113 atoms): 697 s on 16 vCPUs (AMD EPYC)."]}